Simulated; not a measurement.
{"formula": "Pt2CuIn4", "space_group": "R-3m", "property": "optical response and colour of a metal", "method": {"name": "r²SCAN", "program": "dft", "known_error": "In our tests on 21 metals, its reflectance near 633 nm missed the measured one by 4 percentage points in the median, but by 19 to 28 in copper, TiN and AuAl₂, and in an earlier test by 38 in VN."}, "notes": ["The spectrum is that of independent particles, without local fields or spin–orbit coupling. The free electrons' damping isn't calculated, but taken as 0.1 eV. The transitions between bands are smeared by 0.1 eV, and their lifetimes, which would smooth peaks and dips, are left out.", "A reflectance is a flat surface's at normal incidence, and the colour is that of its mirror reflection in daylight. They and ε are means over polarisations. The film is free-standing and has that mean ε, and the sunlight is AM1.5G. The sphere is far smaller than the wavelength, and a value for a range is a mean over photon energy. The dip is the lowest clear local minimum from 390 to 750 nm, and its place is only rough.", "The lowest plasmon is taken as the first energy at which ε₁ rises through zero with an ε₂ under 2, or under 5 if that zero is sharp. The strongest peak of energy loss can lie far higher. Over 8 eV ε₁ often grazes zero, so the plasmon can be many eV wide, and another zero could have counted. Its energy hasn't been tested against measurement."], "structure": {"cell": {"a": 4.315, "c": 27.087}, "sites": [["Pt", "6c", 0, 0, 0.0945], ["Cu", "3a", 0, 0, 0], ["In", "6c", 0, 0, 0.1996], ["In", "6c", 0, 0, 0.3807]], "relaxed_in": "r²SCAN", "starting_structure": "a calculated one from the Alexandria database"}, "values": {"unscreened_plasma_energy_of_free_electrons_eV": 6.73, "least_unscreened_plasma_energy_over_polarisations_eV": 6.18, "polarisation_of_plasmon_and_onset": "across c", "lowest_plasmon_eV": 11.8, "interband_onset_eV": null, "reflectance_percent": {"450 nm": 52, "550 nm": 66, "633 nm": 70, "650 nm": 71}, "permittivity_at_633_nm": {"ε1": -13, "ε2": 12}, "dip_in_reflectance": {"wavelength_nm": 440, "reflectance_percent": 51}, "interband_ε2": {"0.5 eV": 84, "0.75 eV": 56, "1 eV": 30, "1.25 eV": 18, "1.5 eV": 13, "2 eV": 11, "3 eV": 13, "5 eV": 4.9}, "plasmonic_quality_−ε1/ε2_at_633_nm": 1.0, "colour_CIELAB": {"L*": 85, "a*": 0, "b*": 11, "C*": 11}, "sunlight_absorbed_by_an_opaque_piece_percent": 25, "daylight_through_a_10_nm_film_percent": 33, "width_of_hyperbolic_range_eV": 0.0, "absorption_of_a_small_sphere_in_water_um2_per_um3": {"400 to 700 nm": 21, "700 to 1350 nm": 3.1}, "mean_interband_ε2_from_800_to_2500_nm": 36}, "ground_state": {"method": "r²SCAN", "program": "dft", "energy_above_hull_meV_per_atom": 108, "magnetic_order": "none"}, "notes_on_the_results": {"notes": ["The free electrons' plasma energy is 6.73 eV (7.0 across c and 6.2 along c). The plasmon is given for light polarised across c, where the crystal conducts best. With the transitions between bands, the lowest plasmon lies at 11.80 eV, where that polarisation's ε₁ rises through zero and ε₂, with the free electrons' part, is 1.4.", "Up to 8 eV, the mean ε₂ of the transitions between bands has a local peak of 13 at 3.0 eV. For light polarised across c, the ε₂ of the transitions between bands is already over 1 at 0.3 eV, the lowest energy that is looked at, so no onset is given. A clear window, in which it stays under 1 just above the plasmon, is looked for only where the plasmon lies under 5 eV.", "At 633 nm, by axis, ε is −16 + 13i across c and −6.6 + 11i along c. Depending on the polarisation, it reflects 75% across c and 59% along c, a contrast of 16 points.", "The absorption of a small sphere of it in water has no strong, clear peak between 0.5 and 5 eV, but rises to 105 μm² per μm³ by 5 eV. The sphere's plasmon needs ε₁ near −3.5 and a small ε₂."]}, "run_times": {"this_property": ["r²SCAN single point with independent-particle optics (7 atoms, 400 k-points, 108 bands, k·p interpolation between the k-points): 78 s on 4 vCPUs (Intel Xeon)."]}}